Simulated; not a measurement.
{"formula": "Sr3YMg4", "space_group": "P4/mmm", "property": "surface energy and work function", "of": {"face": "(1 0 1)", "termination": "half a plane of Y, with Mg at 0.51 Å beneath it as cut"}, "method": {"name": "r²SCAN on a slab", "program": "dft", "known_error": "In our r²SCAN tests on four faces of Fe and Ni, work functions were 0.25 to 1.0 eV too low, and Fe's mean surface energy matched measurement; other magnets' are untested."}, "notes": ["The slab was started in the crystal's magnetic order, and no other was tried at the face.", "The surface stress is rough: in our test on one face of a metal, it went from 0.8 to 1.9 N/m with the mesh and the thickness.", "The cut leaves half of one plane on each side, and a face that ends in a whole plane can have very different values.", "The cut breaks 17.2 Sr–Mg (3.59 to 3.64 Å), 5.7 Y–Mg (3.34 Å), 4.3 Sr–Sr (4.05 Å) and 1.4 Sr–Y (3.96 Å) bonds per nm², for the two new faces together.", "The slab is bare and stoichiometric. A learned potential (PET-OMat) chose its cut and starting positions, from which r²SCAN relaxed it. A reconstruction may have been missed, and no other thickness was tried."], "caution": "Some of these results are doubtful; see the notes after them.", "structure": {"cell": {"a": 4.054, "c": 16.708}, "sites": [["Sr", "1a", 0, 0, 0], ["Sr", "2g", 0, 0, 0.2632], ["Y", "1b", 0, 0, 0.5], ["Mg", "2h", 0.5, 0.5, 0.1298], ["Mg", "2h", 0.5, 0.5, 0.3978]], "relaxed_in": "r²SCAN", "starting_structure": "a calculated one from the Alexandria database", "slab": {"atoms": 48, "thickness_A": 11.8, "surface_cell": {"a": 4.05, "b": 34.39, "gamma": 90.0}}}, "values": {"surface_energy_J_per_m2": 0.71, "work_function_eV": 2.91, "tensile_surface_stress_averaged_over_directions_N_per_m": 0.7, "outer_atoms_move_out_from_slab_middle_A": {"Y": -0.44}}, "ground_state": {"method": "r²SCAN", "program": "dft", "energy_above_hull_meV_per_atom": 41, "magnetic_order": "ferromagnetic", "kind_of_order_is_decided_in_this_method": false}, "notes_on_the_results": {"notes": ["Relaxing forms new Mg–Mg bonds of 3.40 Å.", "It moves Mg atoms by up to 1.0 Å, so the values are of a face that has rearranged, and may no longer end as it was cut.", "Another cut of this face gives 0.71 J/m², as the mean of its two sides.", "The remaining notes are on the crystal's structure and ground state.", "The magnetic order is undecided, since a rougher run with opposed spins, which are slight within the atomic spheres, ended near or below parallel spins and wasn't followed up. DFT often gives a metal weak moments that the real one lacks, so this one's may not be real."]}, "run_times": {"this_property": ["The learned potential PET-OMat, first guess at the structure, which DFT may not use (8 atoms): 11 s on 4 vCPUs (AMD EPYC).", "The learned potential PET-OMat, screening and relaxations of candidate slabs, 3 runs (at most 96 atoms): from 40 s (1 face) to 3.8 min (15 faces) on 16 vCPUs (AMD EPYC), summing to 5.5 min.", "r²SCAN relaxation in a fixed cell, 9 runs (spin-polarised, cell with vacuum): from 17 s (8 atoms, 81 k-points, 3 steps) to 7.2 min (48 atoms, 18 k-points, 5 steps) on 16 vCPUs, summing to 27 min.", "r²SCAN single point, 2 runs (8 atoms, 196 k-points, spin-polarised, cell with vacuum): 2.8 min each on 4 vCPUs (Intel Xeon).", "r²SCAN single point, 10 runs (spin-polarised): from 16 s (8 atoms, 784 k-points) to 8.6 min (24 atoms, 56 k-points, cell with vacuum) on 16 vCPUs, summing to 38 min.", "Together these used 19 vCPU-hours.", "These runs were for 8 cuts of its faces together."]}}